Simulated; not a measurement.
{"formula": "LiBaCuAs2", "space_group": "I-4m2", "property": "electric field gradients and quadrupole couplings", "method": {"name": "r²SCAN", "program": "dft", "known_error": "In our tests on 74 crystals, 83 quadrupole couplings of various elements lay typically 10% from the measured ones, and within 25% four times in five, though small ones can be far off."}, "notes": ["The gradients are for atoms at rest. Vzz is the tensor's principal value of largest size. A coupling is the size of eQVzz/h, for the isotope's tabulated quadrupole moment Q (Stone, IAEA, INDC(NDS)-0833, 2021)."], "caution": "Some of these results are doubtful; see the notes after them.", "values": {"sites": {"Li": {"Vzz_1e21_V_per_m2": 0.0}, "Ba": {"Vzz_1e21_V_per_m2": 3.28, "asymmetry": 0.0, "isotope": "137Ba", "quadrupole_coupling_size_MHz": 18.7, "highest_NQR_line_MHz": 9.34}, "Cu": {"Vzz_1e21_V_per_m2": 0.48, "asymmetry": 0.0, "Vzz_axis": "along c", "isotope": "63Cu", "quadrupole_coupling_size_MHz": 2.53, "highest_NQR_line_MHz": 1.26}, "As": {"Vzz_1e21_V_per_m2": 28.2, "asymmetry": 0.66, "isotope": "75As", "quadrupole_coupling_size_MHz": 212, "highest_NQR_line_MHz": 114}}}, "structure": {"cell": {"a": 4.463, "c": 10.361}, "sites": [["Li", "2a", 0, 0, 0], ["Ba", "2c", 0, 0.5, 0.25], ["Cu", "2b", 0, 0, 0.5], ["As", "4f", 0, 0.5, 0.6241]], "relaxed_in": "r²SCAN", "starting_structure": "a calculated one from the Alexandria database"}, "ground_state": {"method": "r²SCAN", "program": "dft", "energy_above_hull_meV_per_atom": 6, "magnetic_order": "none"}, "notes_on_the_results": {"notes": ["By Löwdin's projections, Cu's d orbitals hold 9.76 electrons, and dxy + dx²−y² − (dxz + dyz)/2 − dz² is −0.01, with z along the axis of Vzz. These counts move charge from anions to cations, so they compare only between sites with like neighbours, and to about 0.03 electron. A positive imbalance makes Vzz more positive, but uneven p orbitals, which aren't counted, often outweigh it.", "At Li, Vzz is under 0.005 in size, and is counted as zero.", "At Ba and As, a coarser mesh of k-points may change the gradient by up to a quarter, or by 0.04 × 10²¹ V/m² where it is small."]}, "run_times": {"this_property": ["r²SCAN single point with electric field gradients, 2 runs (5 atoms): 32 s (1,944 k-points) and 54 s (3,888 k-points) on 4 vCPUs (Intel Xeon).", "r²SCAN single point (5 atoms, 864 k-points): 26 s on 4 vCPUs (Intel Xeon).", "Together these used 7.5 vCPU-minutes."]}}